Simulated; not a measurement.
{"film": "amorphous In–Ga–Zn oxide (In:Ga:Zn = 5:1:3)", "defect": "one N in place of an O", "series": "N atoms in place of O in amorphous In–Ga–Zn oxide (In:Ga:Zn = 5:1:3), from site to site", "method": "Plane-wave PAW DFT in our DFT code, at the one k-point (¼, ¼, ¼) and at the film's own fixed lattice. r²SCAN found the structures, with the middle of a smooth cutoff at 330 eV in the searches and then at 540 eV. HSE06, DD-PBE0 and HISS are single points at those structures, at 510 eV. DD-PBE0 has 1/ε∞ = 0.255 of exact exchange, by the film's calculated ε∞, and HISS is a double range-separated hybrid. An even number of electrons was relaxed without spin, and then tested for a lower magnetic state in r²SCAN, but not in the hybrids. \"HSE06, relaxed\" is no single point, but has each structure converged again in HSE06. At each charge DFT relaxed starting structures about the site. Where a first round of those gave a form of the wanted sort, with an even number of electrons, a learned potential proposed more. The lowest form of that sort was taken, which needn't be the lowest in the cell. Where hops were searched, it then settled, step by step, into any lower minimum that it reaches with its charge kept, either over less than 0.2 eV or, if that minimum is no hop away, by a way no higher than its lowest hop. The film wasn't annealed about it. At −1 it's the ion N³⁻ at the chosen O's site, or within 2.5 Å of it. At 0 that N has one hole, and at +1 it's bonded to a neighbouring O, wherever the two then lie. A lone N with two holes, or one that is bonded to several O, wasn't searched. A single hole counts as trapped if two atoms have at least 0.45 of its spin in r²SCAN, by Hirshfeld's moments. r²SCAN tends to spread a hole, and to distort the film too little about it. It may find none where a hybrid would, and the hybrids' single points may bind one too weakly. That, or a missed form, would make the correlation energy U too low. A formation energy has the Fermi level at the same method's conduction edge, counts N from ½N₂ and O from ½O₂ at rest, and has Kumagai and Oba's correction for a charge's images. A level (q/q′) is the Fermi level at which those charges' lowest forms tie. Unless they say otherwise, levels are counted from the same method's conduction edge in the perfect cell, with its atoms at rest, so a positive one is in the band. The valence edge is that cell's highest filled level, and a level under it means that the holes would rather be in the band. Two charges' forms may lie at different places, and what is calculated from both then includes the energy of that move. The edges are from a 2×2×2 mesh through Γ. Electrons that spread over more than a quarter of the atoms are the band's, and give no value. Atoms' charges and spins, lengths and harmonic wavenumbers are r²SCAN's, the last with all but the defect's own atoms held. A free energy adds the ideal gases, those atoms' modes and an O₂'s spin states, less the chosen O's three modes for each O of the film that those atoms include or replace, and no other change in the film's vibrations or edges. To see whether the glass itself had relaxed, each of r²SCAN's forms was undone and relaxed, which can miss a gain. A form one hop away wasn't, and may include one. It's the end of a hop that was recorded, and others may end lower. In, Ga and Zn count as bonded to O, F or N within 2.65, 2.35 and 2.5 Å, and to Cl within 0.35 more. Two anions are bonded within 2.1 Å, or 2.3 with Cl. A metal's count of O leaves out an added O₂. Its bond to O is broken or made if it passes that length by 0.15 Å on both sides. Coordinates are in Å from the middle of the defect's anions, or from the O that has most of a lone hole, as are a form's distances to the chosen site and to other forms. The film's change leaves out any atom that is added or taken out, with its bonds.", "film's_making": "The film is modelled by 6 cubic, periodic and stoichiometric cells of 168 atoms, with no surface and no hydrogen of their own. A learned potential cooled each from a melt, at 10 K/ps from 1,900 to 700 K, at no pressure. 2 more of this film's cells were dropped for beginning to crystallise. r²SCAN relaxed the cells to zero pressure, though a cube keeps a shear stress of about 1 GPa, and aged them: it put a vacancy (neutral, and +2) or a proton at each O, or a hydride beside each metal atom, relaxed, undid that and relaxed again, and kept any form that was over 0.04 eV lower with no O–O or metal–metal bond. A wider search can still find lower ones. A sputtered or ALD film isn't made so, and its structure may differ.", "known_errors": "At 30 sites of ten such defects in three compositions, r²SCAN's search was repeated with up to twice the starts and other random shakes. Of their 55 forms, 51 kept their energy within 0.05 eV. The other four differed by 0.3 to 0.5 eV (20 to 35% of r²SCAN's mean gap), two each way, so a search can miss a lower form. In cells four times as large, relaxed again in r²SCAN at the lower cutoff and with no new search, 55 formation energies moved by 0.13 eV, and 39 levels by 0.12 (root mean squares; both about 9% of that gap). Those of charged added O, of two holes and of two trapped electrons moved by up to 0.5. At the same structures, 16 r²SCAN levels differed in VASP by 0.04 eV, and 47 formation energies by 0.08 (root mean squares; 3 and 6% of that gap). From each method's conduction edge, 27 two-electron levels of added O, and of N, F or Cl in an O's place, lay on average 0.60 eV higher in r²SCAN than in the RPA with G₀W₀'s edge, and 0.42 higher in HSE06 (20 and 14% of G₀W₀'s gap). DD-PBE0's and HISS's differed from the RPA's by 2 and 4% of it (root mean squares).", "lab_check": "No energy or level of this defect in an amorphous film was compared with a measurement, so those and their trends with composition are unchecked. In crystals, the enthalpies of making Zn₃N₂, GaN and InN from their metals' oxides and N₂, with O₂ given off, were compared with measured ones, at 298 K and with r²SCAN's harmonic modes. HSE06's were 8% too low (0.39 eV for each N; a root mean square), which misses our bar of 0.2 eV, DD-PBE0's 8%, r²SCAN's 6% and HISS's 3%. HSE06's changes between metals were off by 22% of the measured changes, within our bar of 50%. In crystalline ZnO, the (0/−1) level's depth under the conduction edge was compared with a measured optical threshold. HSE06's was 45% too shallow (0.95 eV), which misses our bar of 0.3 eV, r²SCAN's 72%, DD-PBE0's 30% and HISS's 27%, though a threshold can overstate a level's depth. There HSE06 puts most of the neutral form's hole on N, as is observed. The level's change between oxides is unchecked. HSE06's gap of amorphous InGaZnO₄ is 21% under measured ones, and DD-PBE0's and HISS's are 8 to 9% over.", "cell": {"atoms": "In40 Ga8 Zn24 O96", "side_Å": 12.96, "film's_density_g/cm³": 6.31}, "site": "cell 3, site 164 (In3Ga), an O that was chosen at random, apart from its cell's others", "that_O_in_the_perfect_film": {"its_metals_(and_how_many_O_each_has)": "Ga at 1.88 Å (5 O), In at 2.16 Å (6 O), In at 2.18 Å (5 O), In at 2.23 Å (6 O)", "Bader_charge_e": -1.32, "electron's_potential_energy_over_the_mean_at_O_eV": 0.14, "atoms_within_3.5_Å_of_it_xyz": "O 0.00 0.00 0.00; Ga 0.92 0.66 -1.50; In 0.55 -1.52 1.43; In -1.19 1.14 1.42; In -1.66 -1.07 -1.03; O -0.57 0.07 -2.58; O -1.46 -0.88 2.13; O -2.68 0.58 -0.03; O 2.03 0.03 1.89; O -0.67 -2.72 0.02; O 2.45 1.47 -0.64; O 0.12 2.73 1.07; O 2.17 -0.84 -1.83; O 0.33 2.48 -2.10; O 2.22 -2.37 0.52; In 3.31 -0.43 0.11"}, "cell's_gap_eV": {"r²SCAN": 0.97, "HSE06": 2.04, "DD-PBE0": 2.78, "HISS": 2.94, "HSE06, relaxed": 2.08}, "calculated_static_permittivity_in_the_correction": 14.3, "charges": [{"charge": "+1", "starting_structures": "33", "it_is": "N bonded to an O", "bonds": ["O–N at 1.539 Å"], "its_anions": [{"atom": "O", "its_metals_(and_how_many_O_each_has)": "In at 2.11 Å (5 O), In at 2.15 Å (6 O), Ga at 2.28 Å (4 O)", "Bader_charge_e": -0.91}, {"atom": "N", "its_metals_(and_how_many_O_each_has)": "Ga at 1.90 Å (4 O), In at 2.20 Å (5 O), In at 2.23 Å (5 O)", "Bader_charge_e": -0.93}], "from_the_chosen_site_Å": 1.46, "film's_change": {"furthest_move": "O by 1.16 Å", "move_over_0.5_Å": "2 O", "bonds_made": "2 Zn–O"}, "atoms_within_3.5_Å_xyz": "O 0.70 0.32 0.01; N -0.70 -0.32 -0.01; Ga -0.47 -0.13 -1.89; In 2.11 -1.30 -0.14; In 0.99 2.29 0.72; In -0.73 -2.26 1.09; In -2.32 0.53 1.19; O 0.90 -1.41 2.07; O -1.12 2.28 0.86; O 0.89 -1.41 -2.15; O -0.80 1.71 -2.32; O 0.97 -3.13 0.12", "its_own_atoms'_wavenumbers_cm⁻¹": [773, 636, 587, 489, 317, 247], "formation_energy_eV": {"r²SCAN": 5.51, "HSE06": 5.52, "DD-PBE0": 5.86, "HISS": 6.11, "HSE06, relaxed": 5.56}, "of_which_the_images'_correction_in_r²SCAN_eV": 0.09, "to_add_for_a_free_energy_eV": {"against": "1 bar of N₂ and 0.2 bar of O₂"}}, {"charge": "0", "starting_structures": "7, of which 1 shared their charge with a band, or had no bond to hold it", "its_anions": [{"atom": "N", "its_metals_(and_how_many_O_each_has)": "Ga at 1.90 Å (4 O), In at 2.15 Å (5 O), In at 2.17 Å (5 O), In at 2.42 Å (5 O)", "Bader_charge_e": -1.23, "spin": 0.66}], "atoms_with_at_least_0.1_of_the_hole's_spin": [{"atom": "N", "its_metals_(and_how_many_O_each_has)": "Ga at 1.90 Å (4 O), In at 2.15 Å (5 O), In at 2.17 Å (5 O), In at 2.42 Å (5 O)", "Bader_charge_e": -1.23, "spin": 0.66, "is_the_defect's_own_atom": true}], "from_the_chosen_site_Å": 0.16, "film's_change": {"furthest_move": "O by 0.12 Å"}, "atoms_within_3.5_Å_xyz": "N 0.00 0.00 0.00; Ga 0.87 0.58 -1.60; In -1.22 1.06 1.42; In 0.43 -1.66 1.33; In -1.75 -1.21 -1.14; O 1.96 -0.08 1.76; O -0.65 -0.06 -2.65; O -2.70 0.45 -0.14; O -1.63 -1.03 2.06; O 0.08 2.70 1.04; O 2.45 1.41 -0.77; O -0.77 -2.84 -0.10; O 2.11 -0.93 -1.93; O 0.25 2.37 -2.20; In 3.23 -0.57 0.02; O 2.13 -2.50 0.43", "formation_energy_eV": {"r²SCAN": 5.03, "HSE06": 5.13, "DD-PBE0": 5.15, "HISS": 5.3, "HSE06, relaxed": 5.13}}, {"charge": "−1", "starting_structures": "25", "it_is": "a nitride ion", "its_anions": [{"atom": "N", "its_metals_(and_how_many_O_each_has)": "Ga at 1.88 Å (4 O), In at 2.09 Å (5 O), In at 2.12 Å (4 O), In at 2.18 Å (5 O)", "Bader_charge_e": -1.55}], "from_the_chosen_site_Å": 0.04, "film's_change": {"furthest_move": "O by 0.33 Å", "bonds_made": "1 In–O"}, "atoms_within_3.5_Å_xyz": "N 0.00 0.00 0.00; Ga 0.93 0.67 -1.49; In 0.53 -1.51 1.34; In -1.16 1.14 1.36; In -1.61 -1.03 -1.04; O -0.50 0.11 -2.68; O -2.73 0.61 -0.05; O -1.62 -0.89 2.14; O 2.23 0.30 1.78; O -0.67 -2.81 0.04; O 0.16 2.79 1.12; O 2.23 -0.84 -1.84; O 2.53 1.56 -0.79; O 0.32 2.53 -2.10; O 2.27 -2.34 0.54; In 3.35 -0.43 0.07", "its_own_atoms'_wavenumbers_cm⁻¹": [748, 571, 506], "highest_filled_Kohn–Sham_level,_where_it's_over_the_valence_edge_and_lies_at_the_defect,_from_the_conduction_edge_eV": {"r²SCAN": -0.44, "HSE06": -1.3, "DD-PBE0": -2.02, "HISS": -2.06, "HSE06, relaxed": -1.32}, "formation_energy_eV": {"r²SCAN": 4.86, "HSE06": 4.65, "DD-PBE0": 4.34, "HISS": 4.49, "HSE06, relaxed": 4.59}, "of_which_the_images'_correction_in_r²SCAN_eV": 0.1, "to_add_for_a_free_energy_eV": {"against": "1 bar of N₂ and 0.2 bar of O₂", "100 °C": -0.05}}], "between_the_charges'_forms_in_r²SCAN_Å": {"+1 and 0": 1.3, "+1 and −1": 1.5, "0 and −1": 0.2}, "levels_from_the_conduction_edge_eV": {"(+1/−1)": {"r²SCAN": -0.33, "HSE06": -0.44, "DD-PBE0": -0.76, "HISS": -0.81, "HSE06, relaxed": -0.49}, "(+1/0)": {"r²SCAN": -0.48, "HSE06": -0.39, "DD-PBE0": -0.72, "HISS": -0.81, "HSE06, relaxed": -0.44}, "(0/−1)": {"r²SCAN": -0.18, "HSE06": -0.49, "DD-PBE0": -0.8, "HISS": -0.81, "HSE06, relaxed": -0.53}}, "those_levels_over_the_valence_edge_eV": {"(+1/−1)": {"r²SCAN": 0.64, "HSE06": 1.6, "DD-PBE0": 2.02, "HISS": 2.13, "HSE06, relaxed": 1.6}, "(+1/0)": {"r²SCAN": 0.49, "HSE06": 1.65, "DD-PBE0": 2.06, "HISS": 2.13, "HSE06, relaxed": 1.64}, "(0/−1)": {"r²SCAN": 0.79, "HSE06": 1.55, "DD-PBE0": 1.98, "HISS": 2.13, "HSE06, relaxed": 1.55}}, "correlation_energy_U,_the_second_electron's_level_less_the_first's_eV": {"r²SCAN": 0.3, "HSE06": -0.1, "DD-PBE0": -0.09, "HISS": 0.0, "HSE06, relaxed": -0.1}, "stablest_of_these_charges_at_the_conduction_edge,_before_any_hop": {"r²SCAN": "−1", "HSE06": "−1", "DD-PBE0": "−1", "HISS": "−1", "HSE06, relaxed": "−1"}, "those_methods_agree_on_it": true, "formation_energy_of_this_site's_bare_vacancy,_before_any_settling_elsewhere,_by_charge_eV": {"+2": {"r²SCAN": 2.3, "HSE06": 2.48, "DD-PBE0": 3.14, "HISS": 3.6, "HSE06, relaxed": 2.56}, "0": {"r²SCAN": 3.6, "HSE06": 3.36, "DD-PBE0": 3.39, "HISS": 3.84, "HSE06, relaxed": 3.36}}, "energy_of_filling_it_from_½N₂,_with_electrons_at_the_conduction_edge_eV": {"from charge 0 to −1": {"r²SCAN": 1.26, "HSE06": 1.29, "DD-PBE0": 0.95, "HISS": 0.65, "HSE06, relaxed": 1.24}, "from charge +2 to −1": {"r²SCAN": 2.55, "HSE06": 2.17, "DD-PBE0": 1.2, "HISS": 0.89, "HSE06, relaxed": 2.03}}, "note_on_the_runs": "A run of rough relaxations has up to four, with the time of all and the steps of the longest.", "run_times": ["rough r²SCAN relaxations of a search, in our DFT code, 26 runs (168 atoms): 77 to 1,282 s each on 4 vCPUs (AMD EPYC, Intel Xeon).", "relaxations with a learned potential, and not DFT, 2 runs (168 atoms): 5 to 7 s each on one shared H100.", "r²SCAN relaxation and single point, in our DFT code, 4 runs (168 atoms): 267 to 331 s each on 8 vCPUs (AMD EPYC, Intel Xeon).", "single points in HSE06, DD-PBE0, HISS, with the search for lower states, in our DFT code, 3 runs (168 atoms): 43 to 113 s each on one H100.", "HSE06 relaxation and single point, in our DFT code, 3 runs (168 atoms): 27 to 51 s each on one H100.", "r²SCAN force constants by finite differences, in our DFT code, 3 runs (168 atoms): 230 to 531 s each on 8 vCPUs (AMD EPYC, Intel Xeon).", "the molecule N₂ in each method, with its modes, in our DFT code (2 atoms): 208 s on 8 vCPUs (AMD EPYC 9755).", "the molecule O₂ in each method, in our DFT code (2 atoms): 43 s on one H200.", "rough r²SCAN relaxations of a search, in our DFT code (168 atoms): 79 s on 8 vCPUs (AMD EPYC).", "single points in HSE06, DD-PBE0, HISS, with the search for lower states, in our DFT code (168 atoms): 52 s on one H200.", "HSE06 relaxation and single point, in our DFT code (168 atoms): 21 s on one H200.", "single points in r²SCAN, HSE06, DD-PBE0, HISS, with the search for lower states, in our DFT code (168 atoms): 120 s on one H200.", "single points in HSE06, with the search for lower states, in our DFT code (168 atoms): 35 s on one H200."]}